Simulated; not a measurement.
{"formula": "ThHfN2Se", "space_group": "P2_1/m", "property": "band gap", "method": {"name": "HSE06, without phonons or spin–orbit coupling, but for the values that name the coupling", "program": "dft", "known_error": "In our tests on 150 semiconductors to which it gave 1 to 4 eV, HSE06 missed the measured gap by 0.3 eV on average, and was up to about 1 eV too narrow in ionic ones."}, "notes": ["HSE06's band edges were sought on its k-mesh, at points where the ground state's bands lie at or near their edges, and where its own levels pointed to a narrower gap. So a place that symmetry doesn't fix is usually taken from those bands, and is only rough.", "The change that spin–orbit coupling makes to the gap is from HSE06 made self-consistent with it.", "Coordinates of k are in the reciprocal axes of the conventional cell."], "values": {"band_gap_eV": 3.11, "gap_type": "indirect", "valence_top_at": "zone-boundary point k = (0.5, 0, −0.5)", "conduction_bottom_at": "near k = (0.5, 0.41, −0.01)", "least_direct_gap_eV": 3.5, "least_direct_gap_at": "Γ", "band_gap_with_spin_orbit_eV": 3.11, "least_direct_gap_with_spin_orbit_eV": 3.45}, "structure": {"cell": {"a": 7.193, "b": 4.138, "c": 7.718, "beta": 117.47}, "sites": [["Th", "2e", 0.2301, 0.25, 0.0512], ["Hf", "2e", 0.6868, 0.25, 0.5553], ["N", "2e", 0.3655, 0.25, 0.4025], ["N", "2e", 0.8627, 0.25, 0.8644], ["Se", "2e", 0.7379, 0.25, 0.2381]], "relaxed_in": "r²SCAN", "starting_structure": "a calculated one from the Alexandria database"}, "ground_state": {"method": "r²SCAN", "program": "dft", "energy_above_hull_meV_per_atom": 44, "band_gap_eV": 2.54, "band_gap_with_spin_orbit_eV": 2.54, "magnetic_order": "none"}, "run_times": {"this_property": ["HSE06 single point with band energies, 2 runs (10 atoms): 8 s (24 k-points, bands at 2 k-points) and 12 s (48 k-points, bands at 7 k-points) on 16 vCPUs (AMD EPYC).", "HSE06+SOC single point with band energies (10 atoms, 24 k-points, bands at 2 k-points): 2.5 min on 16 vCPUs (Intel Xeon).", "Together these used 45 vCPU-minutes."]}}